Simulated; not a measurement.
{"formula": "Bi2CoTiO6", "space_group": "R3", "property": "Bader charges", "method": {"name": "r²SCAN+U (U = 2.3 eV on Co and 1.4 eV on Ti), with Bader's analysis of the density", "program": "our DFT code", "known_error": "In our tests on over 100 crystals, our DFT code's and VASP's mean charges of an element differed by 0.01 e in the median, and by about 0.3 e at most, in perchlorates, where our DFT code's match a calculation with all the electrons."}, "notes": ["A Bader charge is not an oxidation state: in a salt it's usually smaller, and in an alloy it also counts how the atoms share the space.", "Our own script averages the atoms' charges, and gives any maximum of the density on a bond between two like atoms of a non-metal or metalloid to those atoms.", "The values leave out spin–orbit coupling.", "The remaining notes are on the crystal's structure and ground state.", "In our tests on oxides, the gap in r²SCAN with a U missed measured ones by 0.5 eV on average, and was about as often too wide as too narrow.", "With spin–orbit coupling a gap in r²SCAN+U is usually too narrow, so it needn't be nearer the real one than the gap without.", "r²SCAN+U can choose the wrong magnetic order, or give one to a crystal that really has none."], "values": {"mean_charges_e": {"Bi": 1.96, "Co": 1.41, "Ti": 2.34, "O": -1.28}, "mean_basin_volumes_Å3": {"Bi": 17.8, "Co": 9.3, "Ti": 7.0, "O": 12.5}}, "structure": {"cell": {"a": 5.615, "c": 13.967}, "sites": [["Bi", "3a", 0, 0, 0], ["Bi", "3a", 0, 0, 0.4952], ["Co", "3a", 0, 0, 0.7211], ["Ti", "3a", 0, 0, 0.2188], ["O", "9b", 0.1006, 0.7342, 0.7835], ["O", "9b", 0.1029, 0.337, 0.2808]], "relaxed_in": "r²SCAN+U (U = 2.3 eV on Co and 1.4 eV on Ti)", "starting_structure": "a calculated one from the Alexandria database"}, "ground_state": {"method": "r²SCAN+U", "program": "our DFT code", "energy_above_hull_meV_per_atom": 22, "magnetic_order": "antiferromagnetic"}, "run_times": {"this_property": ["Our DFT code, r²SCAN+U single point with Bader charges (20 atoms, 196 k-points, spin-polarised): 47 s on 16 vCPUs (AMD EPYC)."]}}